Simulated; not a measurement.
{"subject": "Segregation of H to the coincidence interface of Rh(111) with N-terminated wurtzite AlN(000-1)", "series": ["Guests at the coincidence interface of Rh(111) with N-terminated wurtzite AlN(000-1), in which the guest changes", "H at the interfaces of Rh (fcc), in which the other material or the faces that meet changes"], "method": "Plane-wave PAW r²SCAN in our DFT code, at a cutoff of 510 eV, with no spin–orbit coupling, zero-point energy or entropy. The periodic cell has 156 sites and one guest for every 0.75 nm² of the interface, 9.3 Å from its images. Its size is fixed, and its second interface, whose atoms are held, is 15.3 Å away across the Rh. The learned potential PET-MAD proposed forms at the interface from 50 starts. r²SCAN relaxed 7 of those forms, mostly the likeliest to be lowest. The perfect crystal, in a cell of 108 sites, was searched likewise. The starts had the guest both on sites and in holes, and an atom that it replaces goes to the perfect crystal. A guest beside a vacancy wasn't tried, and a large one may lie lower there. Nor was it tried on the sites of the AlN or inside that, where it may lie lower. Relaxations ran to 0.015 eV/Å, looser than the program's default, on 6 k-points with a Gaussian smearing of 0.25 eV. Each energy is a single point on 30 k-points, at a smearing of 0.15 eV, with a search for lower electronic states, extrapolated to no smearing. In those the program solves a few k-points and interpolates to the rest, which isn't its default, and the search's trials take a coarser mesh. The other cells' meshes are about as dense. The other methods are such single points on r²SCAN's lowest structures, scaled to their own volume of Rh: PBEsol (480 eV, lengths × 0.9943) and RPBE (480 eV, lengths × 1.0142). Neighbours are an element's atoms up to 1.25 times as far as its nearest. A segregation energy is a form's energy less that of the guest's lowest form in the perfect crystal, so a negative one means that the interface binds it. Whether the guest would dissolve or precipitate isn't tested.", "known_errors": "In our tests on 6 cases at interfaces, twice the area moved the lowest segregation energy by 0.04 eV on average (8% of the mean size, and at most 0.11 eV), and the change in the work of separation by 0.07 eV on average (8% of the mean size, and at most 0.18 eV). Harder searches on other potentials found a form over 0.05 eV lower, in the bulk or at the interface, in none of 20 random cases, and on the faces in 4 of 20. None of those tests had a compound wire or SiO2. ", "lab_check": "Too few measurements could be compared to pass or fail our segregation energies at interfaces. Against the only one, a loosely measured enthalpy at Al's interface with Al₂O₃, r²SCAN bound the guest too weakly, by 57% of the measured size.", "clean_interface": {"method": "r²SCAN", "surface_cells_of_wire_and_partner": [4, 3], "angle_between_their_shortest_lattice_vectors_deg": 30.0, "wire_strain_percent": 0, "partner_principal_strains_percent": [-0.1, -0.1], "wire_thickness_A": 15.3, "partner_thickness_A": 10.3, "wire_atoms_in_a_full_layer": 12, "wire_atoms_added_at_the_interface": 0, "wires_outer_layers": [{"atoms": 12, "spacing_from_the_partners_first_layer_A": 2.05}], "pairs_across_the_interface": {"Rh-Al": {"shortest_A": 2.76, "within_3.16_A": {"pairs_per_nm2": 12.0, "mean_A": 2.76}}, "Rh-N": {"shortest_A": 2.16, "within_2.56_A": {"pairs_per_nm2": 12.0, "mean_A": 2.16}}}, "work_of_separation_J_m2": 3.17, "work_of_parting_one_layer_within_the_wire_J_m2": 4.23, "found_by": "learned potentials' searches over translations and the number of the wire's atoms, with the lowest forms relaxed in r²SCAN. The orientation and termination were chosen, and the interface was kept sharp."}, "in_the_perfect_crystal": [{"form": "interstitial", "r²SCAN": {"nearest_site_of_the_clean_cell_A": 1.9, "guest_to_neighbours_A": {"Rh": [1.94, 1.94, 1.94, 1.94, 1.94, 1.94]}, "guest_Voronoi_volume_A3": 7.3, "largest_move_of_the_host_A": 0.04, "guest_Bader_charge_e": -0.1}}, {"form": "interstitial", "r²SCAN": {"nearest_site_of_the_clean_cell_A": 1.64, "guest_to_neighbours_A": {"Rh": [1.74, 1.74, 1.74, 1.74]}, "guest_Voronoi_volume_A3": 8.3, "largest_move_of_the_host_A": 0.1, "guest_Bader_charge_e": -0.18, "above_the_lowest_eV": 0.24}}], "at_the_interface": [{"form": "interstitial, 0.2 Å from the plane, towards the AlN", "such_places_per_nm2": 11.99, "r²SCAN": {"nearest_site_of_the_clean_cell_A": 0.83, "guest_to_neighbours_A": {"N": [1.06]}, "guest_Voronoi_volume_A3": 8.5, "largest_move_of_the_host_A": 0.28, "guest_Bader_charge_e": 0.28, "segregation_energy_eV": -0.09}}, {"form": "interstitial, 0.5 Å from the plane", "such_places_per_nm2": 4.0, "r²SCAN": {"nearest_site_of_the_clean_cell_A": 1.63, "guest_to_neighbours_A": {"Rh": [1.71, 1.71, 1.72]}, "guest_Voronoi_volume_A3": 8.4, "largest_move_of_the_host_A": 0.09, "guest_Bader_charge_e": -0.12, "segregation_energy_eV": -0.06}}, {"form": "interstitial, 0.5 Å from the plane", "such_places_per_nm2": 4.0, "r²SCAN": {"nearest_site_of_the_clean_cell_A": 1.63, "guest_to_neighbours_A": {"Rh": [1.71, 1.71, 1.72]}, "guest_Voronoi_volume_A3": 8.2, "largest_move_of_the_host_A": 0.1, "guest_Bader_charge_e": -0.11, "segregation_energy_eV": -0.05}}, {"form": "interstitial, 1.9 Å from the plane", "such_places_per_nm2": 4.0, "r²SCAN": {"nearest_site_of_the_clean_cell_A": 1.8, "guest_to_neighbours_A": {"Rh": [1.86, 1.86, 1.86, 2.04, 2.04, 2.04]}, "guest_Voronoi_volume_A3": 7.4, "largest_move_of_the_host_A": 0.06, "guest_Bader_charge_e": -0.09, "segregation_energy_eV": -0.04}}, {"form": "interstitial, 1.9 Å from the plane", "such_places_per_nm2": 11.99, "r²SCAN": {"nearest_site_of_the_clean_cell_A": 1.75, "guest_to_neighbours_A": {"Rh": [1.81, 1.88, 1.89, 1.93, 1.98, 2.19]}, "guest_Voronoi_volume_A3": 7.3, "largest_move_of_the_host_A": 0.06, "guest_Bader_charge_e": -0.1, "segregation_energy_eV": -0.01}}, {"form": "interstitial, 4.3 Å from the plane", "such_places_per_nm2": 11.99, "r²SCAN": {"nearest_site_of_the_clean_cell_A": 1.87, "guest_to_neighbours_A": {"Rh": [1.91, 1.93, 1.94, 1.94, 1.95, 1.95]}, "guest_Voronoi_volume_A3": 7.3, "largest_move_of_the_host_A": 0.04, "guest_Bader_charge_e": -0.1, "segregation_energy_eV": 0.0}}], "lowest_form": {"segregation_energy_eV": {"r²SCAN": -0.09, "RPBE": -0.13}, "agreement": "The methods agree on the sign. In r²SCAN and RPBE the interface binds the guest. They span 0.04 eV, or 31% of the largest.", "second_code": "On the same structures and the relaxations' k-points, VASP's r²SCAN differs from our DFT code's by +0.004 eV, or 4.4% of the value."}, "cohesion": {"method": "The cell is parted between its two materials by 13 Å of vacuum, with a dipole correction, and relaxed. The change in the work of separation is the guest's energy on the faces less that in its lowest form at the interface (Rice and Wang's measure), so a positive one strengthens it and a negative one embrittles it. This is ideal brittle parting, with no plasticity, and it matters only as far as the guest gathers there. r²SCAN relaxed 4 of the potential's forms on the faces. The two materials stay joined at the cell's second interface.", "lab_check": "This sort missed its lab check, of the sign of a guest's effect on adhesion. With the guest in the lowest form that counted on either face, r²SCAN (in some cases r²SCAN+rVV10) had the right sign in 12 of 13 cases where it lowers a measured adhesion, and in 6 of 11 where it raises one (3 of 11 before we found values on oxides' faces unsound, and stopped counting them). With the guest kept on the wire's face those were 9 of 13 and 9 of 11. Most of the measurements are loose, and a bare face can be far more reactive than a real one.", "doubts": ["Some of these results are doubtful; see the notes after them."], "with_the_guest_on_the_face_of_the_wire": {"form": "added, 1.0 Å beyond the outermost plane of the face of Rh", "r²SCAN": {"guest_to_neighbours_A": {"Rh": [1.84, 1.84, 1.85]}, "largest_move_of_the_host_A": 0.05, "guest_Bader_charge_e": -0.2, "change_in_work_function_eV": 0.03, "segregation_energy_eV": -0.86}, "change_in_work_of_separation_eV_per_guest": {"r²SCAN": -0.77, "RPBE": -0.62}, "at_this_coverage": {"r²SCAN": {"J_m2": -0.16, "percent_of_the_clean_work": -5.2}}, "agreement": "The methods agree on the sign. In r²SCAN and RPBE it lowers the work of this parting, which isn't the easiest. They span 0.15 eV, or 19% of the largest."}, "with_the_guest_on_the_face_of_the_other_material": {"form": "added, 1.1 Å beyond the outermost plane of the face of AlN", "r²SCAN": {"guest_to_neighbours_A": {"N": [1.02]}, "largest_move_of_the_host_A": 0.22, "guest_Bader_charge_e": 0.37, "change_in_work_function_eV": -0.27, "segregation_energy_eV": -2.76}, "change_in_work_of_separation_eV_per_guest": {"r²SCAN": -2.67, "RPBE": -2.58}, "at_this_coverage": {"r²SCAN": {"J_m2": -0.57, "percent_of_the_clean_work": -18.0}}, "agreement": "The methods agree on the sign. In r²SCAN and RPBE it lowers the work of separation of the interface. They span 0.09 eV, or 3% of the largest."}, "notes_on_the_results": {"doubts": ["In r²SCAN, PBEsol and RPBE, on the faces, the cell without the guest is magnetic, and the guest can change its moments."]}}, "structure": {"about": "The lowest form at the interface, relaxed in r²SCAN, in Å, from the guest outwards. The interface is normal to z.", "cell": [[8.062, 4.655, 0.0], [-8.062, 4.655, 0.0], [0.0, 0.0, 25.619]], "atoms": "H 0.00 0.00 0.00; N -0.16 -0.18 1.03; Rh -0.68 -1.04 -1.46; Rh 0.67 1.32 -1.42; Al 1.68 -0.19 1.42; Al -1.10 1.41 1.41; Al -1.09 -1.78 1.35; Rh 2.08 -1.13 -1.25; Rh -2.12 1.29 -1.25; N 2.53 1.34 0.79; N -0.20 2.92 0.78; N 2.49 -1.73 0.79; N -2.84 1.34 0.79; N -0.16 -3.29 0.77; N -2.87 -1.73 0.77; Al 1.61 2.89 1.31; Rh 0.72 -0.25 -3.50; Rh 0.56 -3.36 -1.27; N 1.63 -0.20 3.29; Rh 3.24 1.29 -1.26; Rh -3.30 -1.12 -1.27; N -1.08 1.36 3.28; Rh -0.62 3.52 -1.26; Al -0.18 -0.20 3.83; N -1.08 -1.76 3.24; Al 1.62 -3.31 1.31; Al -3.77 -0.20 1.31; Rh -2.03 -0.24 -3.49; Rh -0.69 2.06 -3.48; Rh -2.01 -3.37 -1.38; Rh -0.68 -2.58 -3.52; Rh 2.02 2.11 -3.49; N 1.60 2.89 3.22; Al 4.31 1.35 1.30; Rh 2.01 -2.60 -3.47; Al 2.52 1.36 3.83; Al -0.18 2.92 3.83; Rh 3.36 -0.25 -3.45; Al 4.29 -1.77 1.31; N 1.62 -3.31 3.22; Al 2.51 -1.77 3.83; N -3.77 -0.20 3.22; Al -2.88 1.35 3.83; Rh 4.76 -0.93 -1.26; Al -0.18 -3.31 3.81; Rh -4.70 1.28 -1.37; Al -2.87 -1.75 3.82; N 5.18 -0.22 0.76; Rh -3.37 2.11 -3.46; Rh -3.38 -2.60 -3.47; N 4.31 1.35 3.22; N -5.57 -0.22 0.76; N 4.29 -1.76 3.22; N -0.19 -0.21 5.72; Rh -0.67 0.54 -5.67; Rh -4.67 -0.26 -3.48; Rh 0.68 -1.80 -5.66; Rh 2.03 0.53 -5.67; Rh -5.98 -0.93 -1.27; Rh -2.00 -1.80 -5.68; Rh 0.69 2.86 -5.67; N 2.51 1.35 5.72; N -0.18 2.90 5.72; Al 5.19 -0.21 3.81; N 2.50 -1.77 5.72; Al 1.61 -0.21 6.30; Al -1.09 1.34 6.30; N -2.88 1.34 5.72; Rh -3.35 0.53 -5.66; N -0.19 -3.31 5.71; Al -1.08 -1.76 6.30; N -2.87 -1.76 5.71; Rh -2.01 2.86 -5.65; Al -5.56 -0.21 3.81; Rh 3.37 -1.80 -5.66; Rh 6.08 -0.27 -3.47; Rh -0.66 -4.13 -5.66; Al 6.98 -0.19 1.30; Al 1.61 2.90 6.31; Al 1.60 -3.32 6.30; Al -3.77 -0.21 6.30; Rh 4.71 0.53 -5.66; Rh -4.69 -1.80 -5.65; N 6.98 -0.19 3.22; N 5.19 -0.21 5.71; Al 4.29 1.34 6.30; Al 4.29 -1.76 6.31; Rh -0.66 -1.01 -7.86; N -5.56 -0.21 5.71; Rh 0.69 1.31 -7.85; Rh -7.38 -0.26 -3.45; Rh 2.03 -1.01 -7.85; Rh -2.00 1.31 -7.85; Rh -6.04 0.54 -5.66; N 1.60 -0.23 8.20; N -1.10 1.33 8.20; N -1.08 -1.76 8.20; Rh 0.68 -3.35 -7.85; Rh -3.35 -1.01 -7.85; Rh 3.38 1.31 -7.85; Rh -0.66 3.64 -7.86; Rh -2.00 -3.35 -7.85; Al -0.18 -0.20 8.83; N 1.60 2.89 8.20; N 1.59 -3.32 8.20; N -3.77 -0.23 8.20; Rh 4.71 -1.01 -7.85; Rh -4.69 1.31 -7.86; Al 2.47 1.33 8.83; Al -0.18 2.87 8.83; N 4.28 1.33 8.20; Al 2.51 -1.79 8.83; Al -2.90 1.33 8.83; Al 6.98 -0.21 6.30; N 4.29 -1.76 8.20; Al -0.21 -3.32 8.83; Al -2.87 -1.79 8.83; Rh -6.03 -1.01 -7.85; Rh 0.70 -0.23 -10.04; Al 5.19 -0.20 8.83; Rh -2.00 -0.23 -10.05; Rh -0.65 2.08 -10.05; Rh -0.66 -2.56 -10.04; Al -5.56 -0.20 8.83; Rh 2.03 2.10 -10.04; Rh 2.03 -2.56 -10.04; Rh 3.38 -0.23 -10.05; N 6.98 -0.23 8.20; Rh -3.34 2.10 -10.04; Rh -3.34 -2.57 -10.04; Rh -4.68 -0.23 -10.04; Rh 0.70 1.33 11.17; Rh -0.64 -1.00 11.22; Rh 2.04 -0.99 11.22; Rh -1.98 1.33 11.22; Rh 0.71 -3.32 11.22; Rh 6.07 -0.23 -10.04; Rh -3.33 -0.99 11.22; Rh 3.39 1.33 11.22; Rh -0.64 3.66 11.22; Rh -1.98 -3.32 11.17; Rh -4.67 1.33 11.17; Rh 4.73 -1.00 11.22; Rh -0.63 0.53 -12.23; Rh 0.70 -1.78 -12.21; Rh 2.05 0.57 -12.23; Rh -7.37 -0.23 -10.05; Rh -2.01 -1.78 -12.23; Rh 0.68 2.87 -12.23; Rh -3.33 0.57 -12.23; Rh -1.99 2.88 -12.22; Rh -6.01 -1.00 11.22; Rh 3.36 -1.78 -12.23; Rh -0.64 -4.09 -12.23; Rh 4.74 0.53 -12.23; Rh -4.68 -1.78 -12.21; Rh -6.01 0.53 -12.23"}, "notes_on_the_results": {"doubts": ["In PBEsol, at the interface, there's no value. Another form or spin state lies over 0.05 eV below r²SCAN's lowest there, in that method."]}, "run_times": ["relaxations with the learned potential PET-MAD, which propose the guest's sites, 3 runs (108 to 156 atoms): 84 to 178 s each on 16 vCPUs (AMD EPYC, Intel Xeon).", "r²SCAN relaxation in our DFT code, 13 runs (108 to 157 atoms): 135 to 410 s each on 8 vCPUs (AMD EPYC).", "r²SCAN single point, with a search for lower electronic states, in our DFT code, 5 runs (108 to 157 atoms): 35 to 165 s each on one H200.", "r²SCAN single point, with a search for lower electronic states, in our DFT code (109 atoms): 37 s on one H100.", "PBEsol stresses of the perfect crystal, for its lattice, in our DFT code (1 atoms): 6 s on 16 vCPUs (AMD EPYC).", "PBEsol single point, with a search for lower electronic states, in our DFT code, 2 runs (108 to 109 atoms): 25 to 26 s each on one H100.", "RPBE stresses of the perfect crystal, for its lattice, in our DFT code (1 atoms): 5 s on 16 vCPUs (AMD EPYC).", "RPBE single point, with a search for lower electronic states, in our DFT code, 7 runs (108 to 157 atoms): 22 to 39 s each on one H200.", "r²SCAN single point, with a search for lower electronic states, in our DFT code, 7 runs (156 to 157 atoms): 661 to 1,353 s each on 16 vCPUs (AMD EPYC, Intel Xeon).", "PBEsol single point, with a search for lower electronic states, in our DFT code, 5 runs (156 to 157 atoms): 25 to 32 s each on one H200.", "r²SCAN relaxation in our DFT code, 6 runs (156 to 157 atoms): 34 to 105 s each on one H200."]}